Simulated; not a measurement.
{"formula": "RbNaLa2Br8", "space_group": "P2/m", "property": "effective masses", "method": {"name": "r²SCAN+rVV10 without spin–orbit coupling or phonons, as the bare bands' conductivity masses, averaged over each edge's carriers at 300 K", "program": "The DFT code and BoltzTraP2 26.3.1"}, "notes": ["A carrier's mass is the harmonic mean over directions.", "The distance to the next band is the least at one k-point, among the states within 0.1 eV of the edge.", "A density-of-states mass gives the effective density of states at 300 K, and can lie under the conductivity mass where a band isn't parabolic.", "Values are capped at 50 mₑ. A heavier mass is only rough, and the interpolation's noise can make it far too light.", "Coordinates of k are in the reciprocal axes of the conventional cell.", "The remaining notes are on the crystal's structure and ground state.", "The gap of a halide in r²SCAN+rVV10 is typically 25 to 35% too narrow, by our tests."], "caution": "Some of these results are doubtful; see the notes after them.", "values": {"electron_mass_mₑ": "over 50", "electron_masses_by_direction_mₑ": {"along b": 34, "at 20° from a": "over 50", "at 20° from the normal to the ab plane": "over 50"}, "electron_density_of_states_mass_mₑ": 23, "effective_density_of_conduction_states_at_300_K_per_cm3": 2.7e+21, "conduction_bottom_at": "zone-boundary point k = (0, 0.5, 0.5)", "distance_to_the_next_conduction_band_eV": 0.06, "hole_mass_mₑ": 13, "hole_masses_by_direction_mₑ": {"at 19° from [101]": 7.1, "at 20° from [10−1]": 22, "along b": 22}, "hole_density_of_states_mass_mₑ": 14, "effective_density_of_valence_states_at_300_K_per_cm3": 1.3e+21, "valence_top_at": "near k = (0.38, 0, 0.16)", "distance_to_the_next_valence_band_eV": 0.0}, "structure": {"cell": {"a": 6.959, "b": 9.167, "c": 7.025, "beta": 93.25}, "sites": [["Rb", "1a", 0, 0, 0], ["Na", "1b", 0, 0.5, 0], ["La", "2l", 0.5, 0.2568, 0.5], ["Br", "2m", 0.2653, 0, 0.6169], ["Br", "2n", 0.2605, 0.5, 0.6445], ["Br", "4o", 0.265, 0.2779, 0.1513]], "relaxed_in": "r²SCAN+rVV10", "starting_structure": "a calculated one from the Alexandria database"}, "ground_state": {"method": "r²SCAN+rVV10", "program": "dft", "energy_above_hull_meV_per_atom": 111, "magnetic_order": "none"}, "notes_on_the_results": {"notes": ["Electrons, whose edge lies at the zone-boundary point k = (0, 0.5, 0.5): 34.0 mₑ along b, 310 at 20° from a and 1000 at 20° from the normal to the ab plane, with a harmonic mean of 89. Their density-of-states mass, with all bands and valleys, is 22.8 mₑ. At the edge's own wavevector, the next band lies 0.07 eV higher. Among the states within 0.1 eV of the edge, that vertical distance falls to about 0.06 eV.", "HSE06 puts the conduction bottom at Γ, so the electrons' masses may differ from these.", "HSE06 puts the valence top at Γ, so the holes' masses may differ from these.", "With spin–orbit coupling the valence top is at Γ, so the holes' masses may differ from these."], "on_the_method": {"known_error": "We have no test on bands as narrow as its electrons' and holes', whose masses depend strongly on the functional, and whose real carriers often hop as small polarons."}}, "run_times": {"this_property": ["r²SCAN+rVV10 single point with band energies, 5 runs (12 atoms, 24 k-points): from 8 s (bands at 44 k-points) to 24 s (bands at 320 k-points) on 16 vCPUs (Intel Xeon), summing to 98 s.", "r²SCAN+rVV10 single point with band energies (12 atoms, 24 k-points, bands at 1 k-point): 12 s on 4 vCPUs (Intel Xeon).", "BoltzTraP2, band interpolation and Boltzmann transport (12 atoms, 22 bands, 557 irreducible k-points): 8 s on 4 vCPUs (Intel Xeon).", "Together these used 27 vCPU-minutes."]}}